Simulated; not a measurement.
{"material": "Fd-3m La₂Zr₂O₇(110) on I4/m XeIF₇(112)", "family": "junctions of semiconductors and insulators", "design": {"substrate": "XeIF7", "film": "La2Zr2O7", "fit": 1}, "method": "One abrupt interface between two stoichiometric slabs in vacuum, at 0 K, with the film strained to the substrate. Indices are on the axes of each space group's standard setting. Each crystal was relaxed beforehand in r²SCAN+rVV10 in VASP. The learned potential PET-MAD ranked its faces and endings, and with D3 chose the arrangement, and but for magnetic metals and some other magnets set the film's thinning and inner displacements and each slab's far face, which DFT holds as they are. r²SCAN+rVV10 in our DFT code (PAW, 480 eV, dipole correction) relaxed up to 6 Å on each side of the interface, and the same atoms of each slab alone, for up to three pairs of endings. The values are those of the pair with the highest work of separation less the cost of its two cuts, which is the potential's less what the bare slabs gain in DFT. Band edges are those of the unstrained bulk crystals in HSE06, plus any spin–orbit shift from r²SCAN in VASP, lined up by the atoms' potentials in each slab's middle, and followed to the interface along any field there.", "check_against_measurements": {"summary": "The valence offsets were compared with published measurements on 103 pairs, whatever face was measured, and the conduction offsets on 40, many of them derived from measured gaps. They were 0.91 and 0.93 eV off (root mean square). Half of the valence offsets were within 0.38 eV, but 19 missed by over 1 eV, and the worst by 3.9 eV. Sorted afterwards, those with a face that is said to be made neutral by a partly filled plane, or with a warning of a field, did no better than predicting no change, and those with a gap of over 6 eV were about 1.2 eV off. The work and the dipole are unchecked. About a fifth of the library was added after this comparison: most of its magnets, ordered alloys and semimetals, every crystal of over 24 atoms, and those with Pr, Nd or a noble gas.", "properties": {"valence offset": {"bar": "missed, with a mean error in a change of 0.92 eV, against a bar of 0.35 and 1.76 for predicting no change", "least_change_taken_as_resolved": "0.95 eV"}, "conduction offset": {"bar": "missed, with a mean error in a change of 0.70 eV, against a bar of 0.35 and 1.42 for predicting no change", "least_change_taken_as_resolved": "0.95 eV"}}}, "known_limit": "Our DFT code often warns that a k-mesh, which is shifted off Γ, lacks the crystal's symmetry. For 107 bulk crystals with that warning, the HSE06 gaps were within 0.1 eV of VASP's. Its effect on the slabs is untested.", "warnings": ["Nothing tests how far the two crystals would react in time, or whether this interface could be grown. Other faces, endings or oxygen contents can give very different values."], "caution": "Some of these results are doubtful; see the notes after them.", "substrate": {"formula": "XeIF7", "space_group": "I4/m", "lattice_lengths_A": [7.415, 7.415, 10.536], "face": "(112)", "cells_in_the_ending": 1, "outer_planes_before_relaxing": "F₃, F₂ at 0.5 Å, IF₂ at 0.9 Å, Xe₂ at 1.3 Å", "on_the_relaxed_bare_face": "each element's outermost atom lies at a depth of 0.0 Å for F, 1.2 Å for I and 1.8 Å for Xe", "hse06_gap_eV": 4.69, "r2scan_rvv10_gap_without_spin_orbit_coupling_eV": 3.56, "spin_orbit_coupling_included": true, "bare_ionisation_energy_eV": 9.41, "bare_electron_affinity_eV": 4.71}, "film": {"formula": "La2Zr2O7", "space_group": "Fd-3m", "lattice_lengths_A": [10.784, 10.784, 10.784], "face": "(110)", "cells_in_the_ending": 1, "outer_planes_before_relaxing": "O₂, LaZr at 0.3 Å, O₂ at 0.7 Å, La₂Zr₂O₆ at 2.2 Å (the cut goes through a plane of O₄, and leaves it partly filled, with O₂)", "on_the_relaxed_bare_face": "each element's outermost atom lies at a depth of 0.0 Å for O, 0.2 Å for La and 0.3 Å for Zr", "note": "The lattice lengths are the unstrained crystal's, and the bare levels the strained film's.", "hse06_gap_eV": 5.55, "r2scan_rvv10_gap_without_spin_orbit_coupling_eV": 4.49, "spin_orbit_coupling_included": true, "bare_ionisation_energy_eV": 6.6, "bare_electron_affinity_eV": 1.05}, "fit": "1 cell of La₂Zr₂O₇(110) on 1 of XeIF₇(112), with [1-10] along [11-1], in 77.9 Å² and 200 atoms; the film is strained by −2.5% and −2.8% in the plane and +2.3% along its normal", "values": {"valence_offset_eV": 2.07, "conduction_offset_eV": 2.92, "work_of_separation_J_per_m2": 0.7, "shortest_distance_across_A": 1.88, "interface_dipole_eV": -0.74, "alignment": "staggered (type II), with the lower conduction edge in XeIF₇ and the higher valence edge in La₂Zr₂O₇"}, "standard_errors": {}, "definitions": {"valence_offset_eV": "The film's valence edge less the substrate's.", "conduction_offset_eV": "The film's conduction edge less the substrate's.", "work_of_separation_J_per_m2": "The energy to part the interface into two relaxed slabs, with the film still strained.", "shortest_distance_across_A": "The shortest distance between an atom of the substrate and one of the film.", "interface_dipole_eV": "How far joining raises the film's levels against the substrate's, from where a common vacuum level puts them."}, "search": ["the learned potential PET-MAD, with D3's dispersion, relaxed 32 placings, and has a work of separation of 0.89 J/m² for this one", "XeIF₇ ends, before relaxing and in one cell of its face, in F₃, F₂ at 0.5 Å, IF₂ at 0.9 Å, Xe₂ at 1.3 Å", "La₂Zr₂O₇ ends, before relaxing and in one cell of its face, in O₂, LaZr at 0.3 Å, O₂ at 0.7 Å, La₂Zr₂O₆ at 2.2 Å (the cut goes through a plane of O₄, and leaves it partly filled, with O₂)"], "other_endings": [], "bonding": "shortest distance across 1.88 Å (O–I, the film's atom first); contacts within 1.17 times their covalent radii and 0.7 Å of both atoms' shortest: O–I 1.3 per nm² at 1.88 Å, Zr–F 1.3 per nm² at 2.22 Å, La–F 6.4 per nm² at 2.46–2.81 Å", "structure": {"cell_A": [[7.433, 0.0, 0.0], [0.0, 10.487, 0.0], [0.0, 0.0, 53.76]], "symbols": "F F F F F F F I Xe Xe I F F F F F F F F F F F F F F I Xe Xe I F F F F F F F F F F F F F F I Xe Xe I F F F F F F F F F F F F F F I Xe Xe I F F F F F F F F F F F F F F I Xe Xe I F F F F F F F O O La Zr O O La La Zr Zr O O O O O O O O O O La La Zr Zr O O O O La La Zr Zr O O O O O O O O O O La La Zr Zr O O O O La La Zr Zr O O O O O O O O O O La La Zr Zr O O O O La La Zr Zr O O O O O O O O O O La La Zr Zr O O O O La La Zr Zr O O O O O O O O La Zr O O", "substrate_atoms": 90, "positions_from_the_learned_potential_A": [[4.3, 6.96, 7.93], [1.58, 4.21, 7.13], [0.59, 9.49, 7.9], [2.87, 10.42, 7.89], [1.45, 6.77, 7.87], [1.1, 1.56, 8.35], [5.06, 4.38, 8.54], [2.29, 5.22, 8.59], [5.62, 2.54, 9.12], [5.68, 7.72, 9.19], [1.59, 10.43, 9.24], [6.21, 0.67, 9.67], [2.57, 3.58, 9.55], [2.5, 8.8, 9.69], [0.58, 4.98, 9.28], [2.55, 6.14, 10.25], [2.98, 0.91, 10.13], [7.07, 8.53, 10.43], [0.6, 1.85, 11.48], [4.58, 9.55, 11.54], [4.4, 4.33, 11.71], [6.64, 5.25, 11.78], [5.04, 1.63, 12.03], [4.88, 6.88, 12.22], [1.39, 9.74, 12.25], [5.95, 0.0, 12.48], [1.92, 7.86, 12.81], [1.92, 2.62, 12.81], [5.32, 5.24, 13.12], [2.46, 5.98, 13.36], [6.38, 8.87, 13.4], [6.22, 3.63, 13.55], [4.64, 0.0, 13.8], [6.86, 0.94, 13.88], [6.7, 6.18, 14.04], [3.25, 3.39, 14.15], [4.29, 7.1, 15.19], [0.84, 4.3, 15.3], [0.68, 9.55, 15.46], [2.89, 0.0, 15.54], [1.32, 6.86, 15.78], [1.16, 1.62, 15.94], [5.08, 4.51, 15.98], [2.21, 5.24, 16.22], [5.62, 2.62, 16.53], [5.62, 7.86, 16.53], [1.59, 0.0, 16.84], [6.16, 0.74, 17.07], [2.64, 3.63, 17.11], [2.48, 8.87, 17.27], [0.91, 5.24, 17.51], [3.12, 6.18, 17.59], [2.96, 0.94, 17.75], [6.95, 8.64, 17.86], [0.55, 1.85, 18.91], [4.54, 9.55, 19.02], [4.38, 4.3, 19.18], [6.59, 5.24, 19.25], [5.02, 1.62, 19.5], [4.86, 6.86, 19.66], [1.34, 9.75, 19.7], [5.91, 0.0, 19.93], [1.9, 7.9, 20.25], [1.82, 2.67, 20.27], [5.27, 5.23, 20.55], [2.46, 6.01, 20.94], [6.38, 8.84, 20.83], [6.15, 3.61, 21.07], [4.59, 10.45, 21.26], [6.83, 0.89, 21.37], [6.67, 6.18, 21.5], [3.1, 3.52, 21.69], [4.28, 7.43, 22.54], [0.77, 4.46, 22.82], [1.52, 10.03, 22.97], [3.23, 1.2, 23.76], [1.41, 7.08, 23.18], [0.79, 1.85, 24.31], [5.04, 4.78, 23.49], [2.21, 5.39, 23.58], [5.59, 3.42, 24.89], [5.83, 7.98, 23.65], [1.89, 0.31, 24.72], [6.09, 2.07, 26.37], [2.62, 3.82, 24.59], [3.36, 9.4, 24.81], [0.99, 5.56, 25.0], [3.32, 6.41, 24.98], [2.77, 1.4, 26.2], [0.04, 8.5, 24.89], [5.69, 9.71, 46.63], [1.65, 9.71, 46.63], [3.67, 8.19, 46.43], [7.39, 8.6, 46.28], [1.41, 7.08, 46.02], [5.93, 7.08, 46.02], [1.85, 0.56, 44.6], [5.49, 0.56, 44.61], [1.72, 5.82, 44.45], [5.62, 5.82, 44.45], [3.67, 9.38, 44.56], [7.38, 1.74, 44.47], [7.39, 4.84, 44.6], [3.67, 5.98, 44.99], [7.39, 9.27, 44.43], [3.67, 2.11, 44.5], [1.56, 7.1, 42.93], [2.09, 4.47, 42.9], [5.25, 4.46, 42.9], [5.78, 7.1, 42.93], [7.39, 3.1, 42.65], [3.67, 8.55, 42.44], [7.39, 8.43, 42.51], [3.67, 3.11, 42.67], [5.84, 9.7, 42.2], [5.2, 1.82, 42.19], [2.14, 1.82, 42.19], [1.51, 9.69, 42.2], [5.53, 5.77, 40.61], [1.81, 5.77, 40.61], [5.53, 0.53, 40.61], [1.81, 0.53, 40.61], [7.39, 4.42, 40.61], [3.67, 7.12, 40.61], [3.67, 10.14, 40.61], [7.39, 1.41, 40.62], [3.67, 3.97, 40.61], [7.39, 7.56, 40.61], [5.22, 1.82, 38.99], [5.84, 9.72, 38.99], [1.51, 9.72, 38.99], [2.11, 1.82, 38.99], [3.67, 8.39, 38.67], [7.39, 3.15, 38.66], [3.67, 3.15, 38.66], [7.39, 8.39, 38.66], [2.12, 4.48, 38.34], [1.51, 7.07, 38.34], [5.83, 7.07, 38.34], [5.22, 4.47, 38.34], [1.81, 0.52, 36.72], [5.53, 0.53, 36.72], [1.81, 5.77, 36.71], [5.53, 5.77, 36.71], [3.67, 9.67, 36.72], [7.39, 1.87, 36.71], [7.39, 4.89, 36.71], [3.67, 6.65, 36.72], [7.39, 9.22, 36.72], [3.67, 2.32, 36.71], [1.51, 7.07, 35.09], [2.12, 4.48, 35.09], [5.22, 4.47, 35.09], [5.83, 7.06, 35.09], [7.39, 3.15, 34.77], [3.67, 8.39, 34.76], [7.39, 8.39, 34.76], [3.67, 3.15, 34.77], [5.83, 9.72, 34.44], [5.22, 1.82, 34.44], [2.12, 1.82, 34.44], [1.51, 9.72, 34.44], [5.53, 5.77, 32.82], [1.81, 5.77, 32.82], [5.53, 0.53, 32.82], [1.81, 0.53, 32.81], [7.39, 4.42, 32.82], [3.67, 7.12, 32.82], [3.67, 10.14, 32.81], [7.39, 1.41, 32.82], [3.67, 3.97, 32.82], [7.39, 7.56, 32.81], [5.18, 1.81, 31.27], [5.86, 9.62, 31.36], [1.52, 9.69, 31.24], [2.14, 1.8, 31.25], [3.7, 8.59, 30.92], [7.37, 3.04, 30.8], [3.67, 3.08, 30.76], [7.4, 8.45, 30.85], [2.06, 4.44, 30.62], [1.59, 7.08, 30.55], [5.79, 7.08, 30.48], [5.26, 4.44, 30.59], [1.85, 0.61, 28.7], [5.44, 0.69, 28.4], [1.73, 5.77, 29.04], [5.62, 5.75, 29.01], [3.66, 9.47, 28.84], [7.36, 1.69, 29.0], [7.4, 4.78, 28.86], [3.67, 5.87, 28.48], [7.32, 9.27, 28.95], [3.64, 2.19, 28.93], [1.42, 7.13, 27.59], [5.9, 6.94, 27.37], [3.68, 8.03, 26.94], [7.3, 8.46, 27.11], [5.6, 9.55, 26.76], [1.51, 9.72, 26.74]], "relaxed_positions_A": [[4.3, 6.96, 7.93], [1.58, 4.21, 7.13], [0.59, 9.49, 7.9], [2.87, 10.42, 7.89], [1.45, 6.77, 7.87], [1.1, 1.56, 8.35], [5.06, 4.38, 8.54], [2.29, 5.22, 8.59], [5.62, 2.54, 9.12], [5.68, 7.72, 9.19], [1.59, 10.43, 9.24], [6.21, 0.67, 9.67], [2.57, 3.58, 9.55], [2.5, 8.8, 9.69], [0.58, 4.98, 9.28], [2.55, 6.14, 10.25], [2.98, 0.91, 10.13], [7.07, 8.53, 10.43], [0.6, 1.85, 11.48], [4.58, 9.55, 11.54], [4.4, 4.33, 11.71], [6.64, 5.25, 11.78], [5.04, 1.63, 12.03], [4.88, 6.88, 12.22], [1.39, 9.74, 12.25], [5.95, 0.0, 12.48], [1.92, 7.86, 12.81], [1.92, 2.62, 12.81], [5.32, 5.24, 13.12], [2.46, 5.98, 13.36], [6.38, 8.87, 13.4], [6.22, 3.63, 13.55], [4.64, 0.0, 13.8], [6.86, 0.94, 13.88], [6.7, 6.18, 14.04], [3.25, 3.39, 14.15], [4.29, 7.1, 15.19], [0.84, 4.3, 15.3], [0.68, 9.55, 15.46], [2.89, 0.0, 15.54], [1.32, 6.86, 15.78], [1.16, 1.62, 15.94], [5.08, 4.51, 15.98], [2.21, 5.24, 16.22], [5.62, 2.62, 16.53], [5.62, 7.86, 16.53], [1.59, 0.0, 16.84], [6.16, 0.74, 17.07], [2.64, 3.63, 17.11], [2.48, 8.87, 17.27], [0.91, 5.24, 17.51], [3.12, 6.18, 17.59], [2.96, 0.94, 17.75], [6.95, 8.64, 17.86], [0.55, 1.85, 18.91], [4.54, 9.55, 19.02], [4.38, 4.3, 19.18], [6.59, 5.24, 19.25], [5.02, 1.62, 19.5], [4.86, 6.86, 19.66], [1.34, 9.75, 19.7], [5.91, 0.0, 19.93], [1.9, 7.88, 20.24], [1.85, 2.66, 20.26], [5.29, 5.23, 20.55], [2.44, 6.01, 20.8], [6.36, 8.86, 20.83], [6.17, 3.61, 21.0], [4.6, 10.47, 21.24], [6.84, 0.9, 21.33], [6.71, 6.14, 21.46], [3.15, 3.53, 21.55], [4.32, 7.31, 22.51], [0.8, 4.32, 22.94], [0.75, 10.16, 23.96], [2.32, 1.48, 23.26], [1.45, 6.9, 23.19], [0.93, 1.8, 25.4], [5.02, 4.58, 23.4], [2.24, 5.26, 23.72], [5.64, 3.5, 25.02], [5.82, 7.76, 23.75], [2.14, 0.41, 24.99], [6.18, 2.56, 26.7], [2.64, 3.73, 24.76], [3.1, 8.93, 24.71], [1.0, 5.46, 25.07], [3.33, 6.2, 25.05], [3.28, 1.3, 26.64], [-0.04, 8.0, 25.02], [5.64, 9.9, 46.67], [1.6, 9.9, 46.67], [3.62, 8.38, 46.48], [7.34, 8.79, 46.32], [1.36, 7.27, 46.06], [5.88, 7.27, 46.06], [1.8, 0.75, 44.64], [5.44, 0.75, 44.65], [1.67, 6.01, 44.49], [5.57, 6.01, 44.49], [3.62, 9.56, 44.6], [7.34, 1.93, 44.51], [7.34, 5.03, 44.64], [3.62, 6.16, 45.03], [7.34, 9.45, 44.47], [3.62, 2.29, 44.54], [1.51, 7.29, 42.97], [2.04, 4.65, 42.94], [5.2, 4.65, 42.94], [5.73, 7.29, 42.97], [7.34, 3.29, 42.69], [3.62, 8.73, 42.48], [7.34, 8.61, 42.55], [3.62, 3.3, 42.71], [5.79, 9.88, 42.24], [5.15, 2.0, 42.23], [2.09, 2.0, 42.23], [1.46, 9.88, 42.24], [5.48, 5.95, 40.66], [1.76, 5.96, 40.66], [5.48, 0.71, 40.65], [1.76, 0.71, 40.65], [7.34, 4.61, 40.66], [3.62, 7.3, 40.65], [3.62, 10.32, 40.65], [7.34, 1.59, 40.66], [3.62, 4.16, 40.66], [7.34, 7.75, 40.65], [5.17, 2.01, 39.03], [5.79, 9.91, 39.03], [1.46, 9.9, 39.03], [2.07, 2.01, 39.03], [3.62, 8.58, 38.71], [7.34, 3.33, 38.7], [3.62, 3.33, 38.7], [7.34, 8.58, 38.71], [2.07, 4.66, 38.38], [1.46, 7.25, 38.38], [5.78, 7.25, 38.38], [5.18, 4.66, 38.38], [1.76, 0.71, 36.76], [5.48, 0.71, 36.76], [1.76, 5.96, 36.76], [5.48, 5.96, 36.75], [3.62, 9.85, 36.76], [7.34, 2.06, 36.76], [7.34, 5.08, 36.75], [3.62, 6.84, 36.76], [7.34, 9.4, 36.76], [3.62, 2.51, 36.75], [1.46, 7.25, 35.13], [2.07, 4.66, 35.13], [5.17, 4.66, 35.13], [5.78, 7.25, 35.13], [7.34, 3.33, 34.81], [3.62, 8.58, 34.8], [7.34, 8.58, 34.8], [3.62, 3.33, 34.81], [5.78, 9.9, 34.48], [5.18, 2.01, 34.48], [2.07, 2.01, 34.48], [1.46, 9.9, 34.48], [5.48, 5.95, 32.86], [1.76, 5.96, 32.86], [5.48, 0.71, 32.86], [1.76, 0.71, 32.86], [7.34, 4.61, 32.86], [3.62, 7.3, 32.86], [3.62, 10.32, 32.85], [7.34, 1.59, 32.86], [3.62, 4.16, 32.86], [7.34, 7.75, 32.86], [5.14, 2.02, 31.34], [5.81, 9.84, 31.32], [1.46, 9.89, 31.23], [2.06, 1.99, 31.24], [3.65, 8.76, 30.98], [7.3, 3.22, 30.87], [3.61, 3.29, 30.86], [7.35, 8.63, 30.91], [2.02, 4.65, 30.61], [1.54, 7.28, 30.53], [5.74, 7.28, 30.46], [5.23, 4.64, 30.62], [1.82, 0.82, 28.91], [5.37, 0.83, 28.46], [1.69, 5.96, 29.05], [5.56, 5.89, 29.06], [3.6, 9.6, 28.82], [7.31, 1.86, 29.03], [7.35, 5.01, 28.83], [3.63, 6.01, 28.44], [7.32, 9.44, 28.94], [3.63, 2.36, 29.04], [1.44, 7.38, 27.56], [5.87, 7.12, 27.39], [3.68, 8.15, 26.97], [7.21, 8.6, 27.15], [5.6, 9.72, 26.69], [1.41, 10.01, 26.47]], "largest_force_eV_per_A": 0.045}, "notes_on_the_results": {"warnings": ["In the slab of La₂Zr₂O₇, the elements' potentials have shifted from the bulk's by amounts that differ by 0.28 eV, and their mean places its edges.", "La₂Zr₂O₇'s bare levels, and so the dipole, are those of its partly filled plane, and may be far from a real surface's. So may the line-up, where the crystals hardly bond.", "The joined cell has rearranged, moving an atom of F in XeIF₇ by 2.9 Å, and another search could end elsewhere.", "XeIF₇ relaxed to a volume 10% under that of the measured structure from which it started.", "This crystal is an adduct of XeF₂ and IF₅ molecules."]}, "run_times": ["structure search with the learned potential PET-MAD and D3 (200 atoms): 858 s on 16 vCPUs (AMD EPYC).", "r²SCAN+rVV10 potentials and edges of a bulk crystal in our DFT code, 2 runs (18 to 22 atoms): 9 s each on 16 vCPUs (AMD EPYC).", "HSE06 band edges of a bulk crystal in our DFT code (18 atoms): 17 s on 16 vCPUs (AMD EPYC).", "HSE06 band edges of a bulk crystal in our DFT code (22 atoms): 13 s on 60 vCPUs (AMD EPYC).", "r²SCAN+rVV10 relaxation of a slab in our DFT code, 3 runs (90 to 200 atoms): 163 to 1,621 s each on 16 vCPUs (AMD EPYC, Intel Xeon).", "r²SCAN+rVV10 single point of a slab in our DFT code, 3 runs (90 to 200 atoms): 55 to 261 s each on 16 vCPUs (AMD EPYC, Intel Xeon)."]}